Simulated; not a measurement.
{"material": "amorphous SiO₂/largely crystalline HfO₂ with an oxide layer of 50% Al and 50% B", "family": "dipole layers between amorphous silica and largely crystalline hafnia", "design": {"dopant": "Al", "codopant": "B", "share": 50}, "added_cations_1e14_per_cm2": {"Al": 3.63, "B": 3.63}, "method": "Learned potentials made this structure. NEP89 quenched the two films, and PET-MAD relaxed them, and then, with every mass set to 25 u, melted the middle of the stack at 5000 K, held it at 3200 K for 4.5 ps, cooled it to 1400 K in 9 ps and then to 100 K, and relaxed it. r²SCAN at 500 eV (PAW, Γ point, dipole correction) then relaxed it for up to 12 steps, towards 0.12 eV/Å. Atoms tagged 0 stayed where the potentials put them, and those tagged 2 moved as one body. The undoped stacks' and crystalline oxides' values were calculated beforehand in the DFT code, with the same PAW files. A threshold shift is the vacuum step of a blank, which is the same stack with a layer of HfO₂, less this stack's.", "check_against_measurements": "This method missed its check: for six elements, differences between mean shifts were 0.32 V off, where 0.25 was allowed and predicting no change gives 0.44. That supports a large change's direction, and not its size. The other quantities are unchecked. Measured with Al alone, in other stacks: +40 mV for each 10¹⁴/cm² (Suarez-Segovia et al., IEEE Electron Device Letters), and +0.12 V for 0.56 nm of its oxide (Zheng et al., IEEE Transactions on Electron Devices, 2022). No measured shift was compared for B.", "limits": "There is no silicon channel, gate metal or fixed charge, and the layer was put at the interface by hand. The potentials have no explicit long-range electrostatics. PET-MAD's energies favour large dipoles more than r²SCAN's do, so it probably exaggerates differences between layers. The slab's free faces can set its gap. The melt's height is fixed by an assumed volume for each oxide, which the added thickness mostly repeats.", "note": "This is one small glass. Its step scatters from glass to glass by 0.6 to 1.2 V, depending on the layer, so only the mean of many is a prediction. A state's shares are as the DFT code divides it among the atoms, and another division would give other shares.", "zero_of_the_shifts": "The blank only adds HfO₂ to HfO₂, which should shift nothing, yet its vacuum step lies 0.26 ± 0.05 V from that of the stack with no layer, for an unknown cause. So the zero of these shifts is unsure by about that much, and those from the blank were mostly more negative than the measured ones.", "threshold_shift_of_all_cells_V": {"mean": 0.003, "standard_error": 0.094, "cells": 128, "mean_from_the_stack_with_no_layer": 0.268}, "r2SCAN": {"vacuum_step_hafnia_less_silica_eV": -0.773, "slab_gap_eV": 4.081, "highest_filled_state_shares": {"Si": 0.0, "O": 0.95, "Hf": 0.04, "B": 0.0, "Al": 0.0}, "lowest_empty_state_shares": {"Si": 0.0, "O": 0.39, "Hf": 0.6, "B": 0.01, "Al": 0.0}, "threshold_shift_V": -1.14, "largest_force_left_eV_per_angstrom": 0.329, "dopants": {"Al": {"effective_coordination_number": 4.14, "oxygen_bond_angstrom": 1.776, "share_of_its_oxygens_on_Si": 0.29, "share_of_its_oxygens_on_Hf": 0.71}, "B": {"effective_coordination_number": 2.93, "oxygen_bond_angstrom": 1.369, "share_of_its_oxygens_on_Si": 0.08, "share_of_its_oxygens_on_Hf": 0.75}}, "Si_O_Si_bridges": 44, "oxygens_on_one_Si": 8, "O_O_bonds": 0}, "structure_from_the_learned_potentials": {"cell_angstrom": [10.5, 10.5, 29.0], "elements": "Si Si O O O O Si Si O Si Si Si O O Si O O O O O Si Si Si O Si Si O O Si Si O Si O O O O O Si Si O O O O O O O O O O O Si O Si O O O Si O O O Si O O O O O O O O Si Si O O O O O O O O Hf Hf O Hf Hf O O Hf O O Hf Hf O O O Hf O O O O O O O Hf O O Hf Hf Hf Hf O O Hf Hf O O O Hf Hf O O O O O O Hf O O Hf Hf O O O O Hf O O Hf O O O Hf O Hf O O B O O Al O Al B O O B O O O O O Al B Al O", "tags": "01010001011101111101010101100000111011110001101110110101101000011001101012222211222222211221121212121111111222211221222111212212121221111122111111111111111111111111", "positions_angstrom": [[0.085, 1.847, 6.487], [1.043, 8.16, 9.512], [5.733, 1.923, 9.149], [1.212, 3.1, 12.308], [9.48, 2.924, 5.855], [9.494, 8.159, 6.427], [8.336, 3.964, 6.482], [0.808, 9.376, 12.462], [6.788, 7.422, 6.197], [4.526, 2.868, 11.563], [6.82, 1.705, 10.392], [3.596, 0.057, 12.598], [6.843, 3.628, 5.908], [3.316, 6.783, 11.598], [4.554, 7.776, 11.386], [1.958, 3.041, 14.593], [5.76, 7.019, 12.117], [0.585, 9.28, 14.455], [8.656, 5.58, 6.378], [7.675, 8.722, 12.656], [0.212, 9.227, 6.778], [0.229, 4.164, 11.535], [4.4, 2.756, 8.754], [10.043, 3.614, 10.184], [8.275, 7.118, 6.858], [8.812, 7.518, 9.87], [1.237, 8.983, 10.873], [4.267, 8.167, 5.415], [3.259, 9.254, 6.166], [3.869, 7.798, 8.534], [1.657, 8.867, 6.054], [5.261, 3.991, 6.169], [4.235, 0.177, 14.055], [8.132, 6.655, 11.05], [1.164, 7.703, 12.924], [4.216, 2.88, 5.544], [4.206, 9.23, 11.929], [4.832, 9.724, 15.212], [7.328, 7.172, 12.367], [4.124, 3.832, 12.74], [1.594, 2.156, 5.938], [10.28, 0.24, 6.291], [2.362, 7.375, 8.962], [4.843, 7.927, 9.808], [1.986, 10.461, 12.738], [8.092, 7.309, 8.479], [8.302, 1.771, 9.728], [4.002, 1.342, 11.737], [6.174, 2.799, 11.425], [3.715, 9.208, 7.736], [9.114, 5.438, 14.007], [8.632, 9.088, 10.211], [5.203, 6.975, 6.094], [7.792, 6.249, 13.594], [8.313, 3.641, 8.063], [10.316, 2.146, 13.944], [8.342, 9.801, 11.636], [0.012, 2.103, 8.088], [10.353, 7.075, 9.714], [4.516, 6.73, 7.534], [3.172, 1.799, 6.215], [5.078, 5.465, 5.469], [3.427, 1.845, 7.826], [1.194, 5.441, 11.264], [3.834, 3.343, 10.144], [3.462, 0.288, 5.658], [4.916, 3.97, 7.781], [6.202, 10.366, 15.693], [7.166, 0.41, 11.37], [9.313, 2.744, 8.956], [1.964, 6.383, 12.302], [0.502, 9.185, 8.396], [8.255, 1.976, 16.182], [4.248, 4.252, 21.772], [1.772, 2.497, 23.53], [4.581, 6.002, 23.584], [9.831, 2.495, 23.584], [1.772, 5.999, 23.53], [0.194, 2.689, 16.64], [8.686, 5.736, 16.967], [3.138, 9.499, 22.057], [7.021, 9.5, 23.528], [5.726, 7.748, 23.158], [0.474, 4.244, 23.159], [4.248, 0.75, 21.773], [1.72, 7.75, 21.571], [0.473, 7.746, 23.158], [5.622, 5.919, 19.572], [9.07, 9.948, 15.657], [0.477, 0.745, 23.159], [8.389, 9.498, 22.056], [8.192, 4.054, 17.959], [2.205, 6.274, 19.912], [9.501, 0.746, 21.772], [4.118, 2.56, 18.346], [6.971, 7.745, 21.571], [2.435, 3.947, 17.714], [1.772, 9.497, 23.53], [2.871, 6.924, 16.157], [7.022, 6.001, 23.531], [8.167, 2.296, 19.905], [8.275, 7.599, 17.896], [6.797, 4.376, 19.473], [5.673, 2.636, 19.682], [5.72, 9.397, 19.726], [6.759, 7.564, 19.427], [1.219, 4.554, 19.114], [3.137, 6.001, 22.057], [5.723, 0.748, 23.159], [4.58, 9.498, 23.583], [7.018, 2.497, 23.528], [4.988, 6.791, 16.135], [9.639, 8.965, 18.489], [9.831, 5.996, 23.581], [1.721, 4.248, 21.574], [4.419, 4.824, 15.317], [8.388, 2.495, 22.058], [8.388, 5.996, 22.056], [4.578, 2.502, 23.585], [8.322, 9.308, 19.976], [2.923, 2.483, 19.979], [0.241, 8.551, 16.594], [9.498, 4.244, 21.773], [0.324, 2.75, 19.373], [3.138, 2.5, 22.056], [6.97, 0.748, 21.572], [10.386, 0.356, 18.527], [5.723, 4.25, 23.16], [9.221, 2.151, 18.163], [6.968, 4.25, 21.574], [5.263, 4.077, 17.469], [1.721, 0.75, 21.572], [9.499, 7.747, 21.769], [4.174, 9.493, 18.307], [5.055, 0.776, 18.184], [5.119, 8.172, 14.762], [6.629, 0.74, 19.543], [3.719, 9.631, 16.388], [4.249, 7.75, 21.77], [9.831, 9.496, 23.583], [1.552, 0.991, 19.465], [8.12, 5.967, 19.983], [1.315, 7.383, 15.155], [6.84, 6.07, 16.333], [8.784, 4.339, 15.153], [4.619, 3.865, 16.286], [9.717, 4.728, 12.698], [5.243, 7.823, 17.84], [7.707, 0.338, 16.228], [10.029, 6.372, 15.028], [9.512, 2.744, 15.329], [0.979, 2.695, 13.6], [10.486, 5.509, 18.003], [0.588, 8.05, 19.456], [1.474, 7.392, 20.191], [2.788, 9.757, 19.759], [7.884, 0.4, 18.003], [3.927, 2.681, 16.164], [2.419, 1.334, 17.692], [9.826, 10.079, 12.274], [3.218, 4.274, 14.092], [10.242, 9.36, 15.544], [1.991, 2.649, 16.481], [2.186, 5.694, 13.775]]}, "structure_after_r2SCAN": {"cell_angstrom": [10.5, 10.5, 29.0], "elements": "Si Si O O O O Si Si O Si Si Si O O Si O O O O O Si Si Si O Si Si O O Si Si O Si O O O O O Si Si O O O O O O O O O O O Si O Si O O O Si O O O Si O O O O O O O O Si Si O O O O O O O O Hf Hf O Hf Hf O O Hf O O Hf Hf O O O Hf O O O O O O O Hf O O Hf Hf Hf Hf O O Hf Hf O O O Hf Hf O O O O O O Hf O O Hf Hf O O O O Hf O O Hf O O O Hf O Hf O O B O O Al O Al B O O B O O O O O Al B Al O", "tags": "01010001011101111101010101100000111011110001101110110101101000011001101012222211222222211221121212121111111222211221222111212212121221111122111111111111111111111111", "positions_angstrom": [[0.085, 1.847, 6.487], [1.03, 8.13, 9.477], [5.733, 1.923, 9.149], [0.956, 3.028, 12.39], [9.48, 2.924, 5.855], [9.494, 8.159, 6.427], [8.336, 3.964, 6.482], [0.757, 9.318, 12.321], [6.788, 7.422, 6.197], [4.38, 2.788, 11.62], [6.777, 1.713, 10.429], [3.471, -0.026, 12.703], [6.843, 3.628, 5.908], [3.166, 6.778, 11.635], [4.441, 7.735, 11.427], [1.524, 2.95, 14.682], [5.668, 6.988, 12.133], [0.137, 9.147, 14.887], [8.656, 5.58, 6.378], [7.591, 8.68, 12.666], [0.212, 9.227, 6.778], [0.046, 4.136, 11.593], [4.4, 2.756, 8.754], [10.026, 3.644, 10.152], [8.275, 7.118, 6.858], [8.77, 7.493, 9.895], [1.271, 8.987, 10.811], [4.267, 8.167, 5.415], [3.259, 9.254, 6.166], [3.869, 7.798, 8.534], [1.657, 8.867, 6.054], [5.261, 3.991, 6.169], [4.08, -0.007, 14.176], [8.072, 6.635, 11.072], [1.052, 7.768, 12.985], [4.216, 2.88, 5.544], [4.096, 9.199, 11.95], [4.374, 9.344, 15.286], [7.241, 7.12, 12.396], [3.855, 3.719, 12.787], [1.594, 2.156, 5.938], [10.28, 0.24, 6.291], [2.362, 7.375, 8.962], [4.78, 7.897, 9.85], [1.849, 10.36, 12.879], [8.092, 7.309, 8.479], [8.273, 1.83, 9.785], [3.845, 1.272, 11.847], [6.033, 2.72, 11.497], [3.715, 9.208, 7.736], [8.922, 5.275, 14.048], [8.57, 9.061, 10.223], [5.203, 6.975, 6.094], [7.659, 6.198, 13.642], [8.313, 3.641, 8.063], [9.936, 2.028, 13.924], [8.269, 9.755, 11.653], [0.012, 2.103, 8.088], [10.327, 7.081, 9.746], [4.516, 6.73, 7.534], [3.172, 1.799, 6.215], [5.078, 5.465, 5.469], [3.427, 1.845, 7.826], [0.989, 5.447, 11.432], [3.782, 3.265, 10.156], [3.462, 0.288, 5.658], [4.916, 3.97, 7.781], [5.812, 9.682, 15.873], [7.137, 0.398, 11.378], [9.313, 2.744, 8.956], [1.835, 6.395, 12.407], [0.502, 9.185, 8.396], [7.757, 1.57, 15.961], [3.514, 3.883, 21.858], [1.038, 2.128, 23.615], [3.847, 5.633, 23.669], [9.096, 2.126, 23.67], [1.038, 5.63, 23.616], [-0.362, 2.339, 16.69], [8.078, 5.315, 17.141], [2.404, 9.13, 22.142], [6.286, 9.132, 23.614], [4.992, 7.379, 23.244], [-0.26, 3.875, 23.245], [3.514, 0.381, 21.858], [0.986, 7.381, 21.657], [-0.261, 7.376, 23.244], [4.931, 5.56, 19.618], [8.634, 9.421, 16.336], [-0.258, 0.376, 23.245], [7.655, 9.129, 22.142], [7.49, 3.635, 17.996], [1.516, 5.921, 20.01], [8.766, 0.377, 21.857], [3.474, 2.156, 18.469], [6.237, 7.376, 21.657], [1.855, 3.579, 17.833], [1.038, 9.128, 23.615], [2.436, 6.546, 16.448], [6.288, 5.632, 23.617], [7.498, 1.97, 19.998], [7.661, 7.164, 18.031], [6.082, 3.981, 19.547], [4.981, 2.227, 19.835], [5.001, 9.014, 19.814], [6.091, 7.196, 19.503], [0.648, 4.127, 19.269], [2.403, 5.632, 22.143], [4.989, 0.379, 23.245], [3.846, 9.129, 23.669], [6.284, 2.128, 23.614], [4.474, 6.435, 16.186], [8.974, 8.604, 18.51], [9.097, 5.627, 23.667], [0.986, 3.879, 21.659], [3.958, 4.437, 15.464], [7.653, 2.126, 22.143], [7.654, 5.627, 22.142], [3.844, 2.133, 23.67], [7.59, 9.002, 19.997], [2.214, 2.136, 20.065], [-0.105, 8.038, 16.886], [8.764, 3.875, 21.858], [-0.336, 2.363, 19.476], [2.404, 2.132, 22.142], [6.236, 0.378, 21.658], [9.701, 0.006, 18.672], [4.989, 3.88, 23.246], [8.603, 1.849, 18.257], [6.234, 3.881, 21.659], [4.709, 3.653, 17.632], [0.987, 0.382, 21.657], [8.765, 7.378, 21.855], [3.526, 9.095, 18.36], [4.4, 0.373, 18.265], [4.43, 7.795, 14.734], [5.974, 0.353, 19.622], [3.167, 9.295, 16.374], [3.515, 7.381, 21.856], [9.096, 9.127, 23.669], [0.889, 0.592, 19.532], [7.411, 5.552, 20.05], [1.084, 7.27, 15.307], [6.295, 5.667, 16.372], [8.502, 4.198, 15.215], [4.084, 3.467, 16.433], [9.407, 4.554, 12.683], [4.732, 7.509, 17.855], [7.223, -0.023, 16.305], [9.997, 6.145, 14.874], [9.039, 2.48, 15.324], [0.602, 2.6, 13.658], [9.843, 5.004, 18.184], [-0.158, 7.677, 19.585], [0.748, 7.022, 20.282], [2.12, 9.372, 19.813], [7.195, 0.287, 18.041], [3.365, 2.299, 16.305], [1.776, 0.961, 17.772], [9.776, 9.984, 12.274], [2.854, 4.094, 14.116], [9.863, 8.973, 15.962], [1.435, 2.338, 16.56], [2.077, 5.676, 13.842]]}, "run_times": ["melt and quench of 2 cells with the learned potential PET-MAD, 64 runs (164 atoms): 2,103 to 6,297 s each on 4 vCPUs (AMD EPYC, Intel Xeon).", "r²SCAN relaxation, 128 runs (164 atoms): 118 to 925 s each on 16 vCPUs (AMD EPYC, Intel Xeon).", "HSE06 single point, 4 runs (164 atoms): 369 to 558 s each on 16 vCPUs (AMD EPYC)."]}